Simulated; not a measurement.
{"formula": "ScRuPtZn", "space_group": "Pmmm", "property": "orbital make-up of the electronic states", "method": {"name": "r²SCAN, with Löwdin's projections of the states", "program": "our DFT code", "known_error": "In our tests on 61 crystals, our DFT code and VASP agreed within 0.05 eV on a centre and 1 point on a share nine times in ten, but another choice of orbitals often changes a share by 10 to 60% of itself, and typically moves a centre by 0.1 eV, or by 0.3 for an early metal's d and 0.7 for a metal's p."}, "notes": ["Our DFT code projects the states on free atoms' orbitals, made orthogonal by Löwdin's method, and our own script averages over energy, so counts and shares are approximate.", "A shell's centre is the mean energy of the middle 80% of its filled states, over all its element's atoms, and its marks are the means around their 10% and 90% points. Its count includes its share of the bonds, so a formally empty shell has one too.", "In our tests against measurement (in arXiv:1505.05245 and arXiv:2007.11150), r²SCAN put the d states of Zn and Cd 1.6 to 3.2 eV too high.", "Energies are from the Fermi level, and states are counted down to −12 eV, or −17 for Sc 3d and Zn 3d. A shell may have gaps between its marks, so its centre is a mean and needn't be a level. Weight in a distant band can pull a mark far out, and the centre too.", "Densities of states are of both spins, and are converged to about 5%, except beside narrow peaks and in dips. Those at the Fermi level are averaged over about 0.1 eV, so beside a steep edge they take in its tail.", "The rest of the states lies in shells that aren't named, such as most elements' outer s, or in no orbital, as between the atoms. Most metals' empty p shells aren't projected on, so their neighbours' counts and shares take in part of that weight.", "The d shell of Sc is wide enough to take in part of the neighbours' states, so its weight in the filled states and at the Fermi level can be too high.", "These states are calculated without spin–orbit coupling, which would split Pt 5d."], "structure": {"cell": {"a": 3.369, "b": 4.188, "c": 4.28}, "sites": [["Sc", "1a", 0, 0, 0], ["Ru", "1f", 0.5, 0.5, 0], ["Pt", "1d", 0.5, 0, 0.5], ["Zn", "1g", 0, 0.5, 0.5]], "relaxed_in": "r²SCAN", "starting_structure": "a calculated one from the Alexandria database"}, "values": {"filled_shells": {"Sc 3d": {"electrons_per_atom": 1.9, "centre_eV": -2.67, "lower_mark_eV": -5.2, "upper_mark_eV": -0.8}, "Ru 4d": {"electrons_per_atom": 7.7, "centre_eV": -1.68, "lower_mark_eV": -4.1, "upper_mark_eV": -0.5}, "Pt 5d": {"electrons_per_atom": 9.1, "centre_eV": -3.5, "lower_mark_eV": -5.0, "upper_mark_eV": -1.5}, "Zn 3d": {"electrons_per_atom": 9.9, "centre_eV": -6.94, "lower_mark_eV": -7.2, "upper_mark_eV": -6.3}}, "states_at_the_fermi_level_per_eV_per_atom": 0.39, "mean_states_per_eV_per_atom_in_ranges_from_the_fermi_level": {"−1.5 to 0 eV": 1.0, "−0.3 to 0 eV": 0.52, "0 to 0.3 eV": 0.39, "0 to 1.5 eV": 0.27}, "shares_at_the_fermi_level_percent": {"Ru 4d": 44, "Sc 3d": 16, "Pt 5d": 9, "Zn 3d": 1, "the rest": 29}, "states_at_the_fermi_level_per_eV_per_atom_of_its_element": {"Sc 3d": 0.25, "Ru 4d": 0.69, "Pt 5d": 0.15, "Zn 3d": 0.018}}, "ground_state": {"method": "r²SCAN", "program": "our DFT code", "energy_above_hull_meV_per_atom": 53, "magnetic_order": "none"}, "notes_on_the_results": {"notes": ["Within 1.5 eV of the Fermi level the density of states, per eV and atom and averaged over about 0.1 eV, is highest (1.37) at the lower end of that range. Within 1.5 eV of the Fermi level it is lowest (0.14) at +0.90 eV."]}, "run_times": {"this_property": ["Our DFT code, r²SCAN single point with density of states (4 atoms, 792 k-points, 4,560-point k-mesh for the density of states): 33 s on 4 vCPUs (AMD EPYC)."]}}